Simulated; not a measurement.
{"formula": "AgGaAt4", "space_group": "I-4", "property": "refractive index and optical absorption", "method": {"name": "r²SCAN+rVV10 by independent particles, moved to HSE06's gap, without excitons, local fields, phonons or spin–orbit coupling", "program": "dft", "known_error": "In our test on PbTe, whose gap spin–orbit coupling nearly closes, this method falsely made it a solar cell of 28% efficiency."}, "notes": ["The onsets share the error of HSE06's gap. We have no test against measurement on compounds of Po or At, and in our tests on 56 of Tl, Pb or Bi, HSE06 without spin–orbit coupling missed the measured gap by 0.5 eV on average, and was usually too wide.", "The remaining notes are on the crystal's structure and ground state.", "Nearly all the compounds of At from which the hull is built are copies of like elements' compounds, so a missing competing phase is likelier than usual.", "Spin–orbit coupling, left out unless a result names it, is strong in At. In our r²SCAN tests it raised four astatides' formation energies by 0.2 eV per At atom, lowered KAtF₄'s by as much, and narrowed the astatides' gaps by up to 0.9 eV.", "The gap in r²SCAN+rVV10 is typically 20 to 30% too narrow, by our tests.", "With spin–orbit coupling a gap in r²SCAN+rVV10 is usually too narrow, so it needn't be nearer the real one than the gap without."], "caution": "Some of these results are doubtful; see the notes after them.", "structure": {"cell": {"a": 6.471, "c": 11.802}, "sites": [["Ag", "2a", 0, 0, 0], ["Ga", "2c", 0, 0.5, 0.25], ["At", "8g", 0.2204, 0.2349, 0.3748]], "relaxed_in": "r²SCAN+rVV10", "starting_structure": "a guess, made by putting other elements into another crystal's structure, with its cell estimated from like compounds, by learned potentials and a fit to DFT's volumes"}, "values": {"refractive_index_at_long_wavelengths": 2.35, "electronic_permittivity": 5.55, "refractive_index_at_589_nm": 2.61, "refractive_index_at_589_nm_by_polarisation": {"across c": 2.6, "along c": 2.63}, "birefringence_at_long_wavelengths": 0.001, "birefringence_at_589_nm": 0.038, "abbe_number": null, "onset_of_direct_absorption_at_1_per_μm_eV": 2.32, "onset_above_band_gap_eV": 0.05, "onset_of_direct_absorption_at_10_per_μm_eV": 2.81, "direct_absorption_at_589_nm_per_μm": 0, "efficiency_of_an_ideal_solar_cell_0.5_μm_thick_by_direct_absorption_percent": 15.7}, "ground_state": {"method": "r²SCAN+rVV10", "program": "dft", "energy_above_hull_meV_per_atom": 0, "magnetic_order": "none"}, "notes_on_the_results": {"notes": ["Spin–orbit coupling takes much of HSE06's gap, so this spectrum, which lacks it, may be far from the real one.", "Every transition is moved up by 0.50 eV, which makes the least direct gap 2.27 eV, as in HSE06. That is also its band gap.", "The transition across r²SCAN+rVV10's least direct gap, at Γ, is allowed: its Kane energy 2|p|²/m is 2.40 eV, as a mean over polarisations (0.00 across c and 7.2 along c). Another strong transition lies only 0.05 eV higher, and isn't counted.", "The polarisations' onsets lie close together: their spread, from where one reaches 1 per μm to where all do, is 0.05 eV.", "Up to 9 eV, the mean ε₂, smoothed by 0.1 eV, has peaks of 4.2 at 3.0 eV, 7.0 at 5.1 eV and 6.2 at 7.5 eV.", "The mean index rises by 0.2964 from 656 to 486 nm, for an Abbe number of 5.4, which doesn't count, since the crystal absorbs at or near those wavelengths.", "Sunlight (AM1.5G) offers 9.4 mA/cm² above the band gap of 2.27 eV, of which a film 500 nm thick on a mirror, with no reflection at its front, absorbs 8.7. With only the radiative loss of a perfect absorber with that gap, a film's efficiency would be 15.7%.", "Spin–orbit coupling, which is left out, narrows the least direct gap by 0.95 eV, and may move the onsets by as much. The absorption at 589 nm could then be much stronger. A solar cell's efficiency could be far from this one."]}, "run_times": {"this_property": ["HSE06 single point with band energies (6 atoms, 4×4×4 k-mesh, bands at 2 k-points): 1.7 min on 16 vCPUs (Intel Xeon).", "r²SCAN+rVV10 single point with independent-particle optics, 2 runs (6 atoms, 75 k-points): 76 s (1 k-point for the optics, 14 empty bands) and 5.1 min (42 empty bands, k·p interpolation between the k-points) on 4 vCPUs (Intel Xeon).", "Together these used 52 vCPU-minutes."]}}